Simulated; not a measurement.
{"formula": "Na5TbMo4O16", "space_group": "I4_1/a", "property": "large polarons", "method": {"name": "r²SCAN, by Fröhlich's model and Feynman's solution of it, from the band masses, the Born charges and the vibrations at Γ", "program": "our DFT code", "known_error": "In our tests on six simple semiconductors and halides, the electrons' coupling lay within 20% of the value that follows from measurements in five (listed by Devreese, arXiv:cond-mat/0004497) and was half of it in CuCl (whose measured phonon we took from memory), and holes, edges of d or f bands and compounds of Pb, Bi or Po weren't tested; none of those tests used our PAW files with 4f in the core."}, "notes": ["With 4f held in the core, the band edges are those of the other electrons, and the real crystal may have a 4f level between them.", "Masses are in electron masses, at the polar phonons' energy from each band edge, and α is the Fröhlich coupling. The model leaves out short-range forces, which can trap a carrier whatever its α.", "The remaining notes are on the crystal's structure and ground state.", "Tb is calculated as trivalent, with its 4f electrons held in the core, so their moment and levels are left out. Its PAW file is pslibrary's, regenerated with an added f projector that was set by agreement with VASP.", "Tb's filled 4f level can really lie above the anions' bands, and narrow the gap greatly.", "The gap in r²SCAN is usually too narrow, unless a real 4f level lies inside it."], "caution": "Some of these results are doubtful; see the notes after them.", "values": {"electron_frohlich_coupling": 6.28, "electron_polaron_binding_meV": null, "electron_polaron_mass_m_e": null, "hole_frohlich_coupling": 8.86, "hole_polaron_binding_meV": null, "hole_polaron_mass_m_e": null, "mean_longitudinal_polar_phonon_meV": 52}, "structure": {"origin_choice": 2, "cell": {"a": 11.396, "c": 11.337}, "sites": [["Na", "4a", 0, 0.25, 0.125], ["Na", "16f", 0.1209, 0.0458, 0.8436], ["Tb", "4b", 0, 0.25, 0.625], ["Mo", "16f", 0.0937, 0.0682, 0.3623], ["O", "16f", 0.0302, 0.3981, 0.275], ["O", "16f", 0.0611, 0.363, 0.7897], ["O", "16f", 0.0829, 0.4299, 0.5614], ["O", "16f", 0.1803, 0.4655, 0.9809]], "relaxed_in": "r²SCAN", "starting_structure": "a measured one from the Crystallography Open Database"}, "ground_state": {"method": "r²SCAN", "program": "our DFT code", "energy_above_hull_meV_per_atom": 0, "magnetic_order_without_4f_moments": "none"}, "notes_on_the_results": {"notes": ["ε∞ is 3.13 and ε₀ is 7.62, and 1/ε∞ − 1/ε₀, as a mean over directions, is 0.188. The longitudinal polar modes that screen most lie between 26 and 117 meV. One mean stands for them only roughly.", "Electrons, at Γ: the conductivity mass is 4.0, and α uses ⟨√m⟩² = 3.9. Summed over the polar modes, α is 6.28, and with a mean phonon of 52 meV the length √(ħ/2mω) is 4.3 Å. The polaron is bound by 372 meV, and its mass is 42. The polaron's binding and mass count as no value, since so strongly coupled a carrier may well trap itself and hop, which a large polaron's model doesn't describe.", "Holes, at Γ: the conductivity mass is 7.5, and α uses ⟨√m⟩² = 7.6, over 2 bands. Summed over the polar modes, α is 8.86, and with a mean phonon of 52 meV the length √(ħ/2mω) is 3.1 Å. The polaron is bound by 585 meV, and its mass is 510. The bands' mixing, which is left out, would make the polaron heavier. By direction and band, the masses run from about 3.9 to 18 or more, so one mass stands for them only roughly. The polaron's binding and mass count as no value, since so strongly coupled a carrier may well trap itself and hop, which a large polaron's model doesn't describe."]}, "run_times": {"this_property": ["Our DFT code, r²SCAN DFPT Γ-point phonons, permittivity and Born charges with their ground state (52 atoms, 16 k-points): 33 min on 16 vCPUs (AMD EPYC).", "Our DFT code, r²SCAN single point with band energies (52 atoms, 16 k-points, bands at 49 k-points): 18 s on 16 vCPUs (AMD EPYC).", "Together these used 8.8 vCPU-hours."]}}